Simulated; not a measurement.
{"formula": "Sc2TiO5", "space_group": "Cmc2_1", "property": "surface energy and band edges", "of": {"face": "(0 1 0)", "termination": "O, with O at 0.17 Å and ScTi at 0.99 Å beneath it as cut"}, "method": {"name": "r²SCAN on a slab, with HSE06 for the band edges that are marked so", "program": "dft", "known_error": "In our tests on ten faces, ionisation energies were on average 0.4 eV off in HSE06 and 0.8 in r²SCAN, and up to 1.1 and 1.7 too low (MgO), and seven faces' affinities 0.3 and 0.4 eV off on average, and up to 0.9 and 1.2; the surface energy is untested."}, "notes": ["The band edges are the crystal's own, and leave out the face's states in the gap.", "The cut breaks 5.1 Sc–O (1.99 Å) and 5.1 Ti–O (1.83 Å) bonds per nm², for the two new faces together.", "The slab is bare and stoichiometric. A learned potential (PET-OMat) chose its cut and starting positions, from which r²SCAN relaxed it, with its middle held. A reconstruction may have been missed.", "The remaining notes are on the crystal's structure and ground state.", "In a wide-gap oxide of Ti, V, Nb, Ta, Mo or W, the gap in r²SCAN is typically 0 to 15% below the measured edge of absorption, by our tests."], "values": {"surface_energy_J_per_m2": 1.29, "ionisation_energy_eV": 7.85, "electron_affinity_eV": 4.13, "ionisation_energy_hse06_eV": 8.6, "electron_affinity_hse06_eV": 3.62, "gap_at_face_eV": 3.27, "filled_surface_states_above_valence_top_eV": 0.45, "tensile_surface_stress_averaged_over_directions_N_per_m": -0.3, "outer_atoms_move_out_from_slab_middle_A": {"O": -0.06}}, "structure": {"cell": {"a": 3.844, "b": 10.14, "c": 10.243}, "sites": [["Sc", "4a", 0, 0.1372, 0], ["Sc", "4a", 0, 0.1943, 0.3129], ["Ti", "4a", 0, 0.1331, 0.6226], ["O", "4a", 0, 0.037, 0.1824], ["O", "4a", 0, 0.054, 0.4551], ["O", "4a", 0, 0.2289, 0.805], ["O", "4a", 0, 0.3008, 0.4958], ["O", "4a", 0, 0.3148, 0.1332]], "relaxed_in": "r²SCAN", "starting_structure": "a calculated one from the Materials Project", "slab": {"atoms": 64, "thickness_A": 20.3, "surface_cell": {"a": 3.84, "b": 10.24, "gamma": 90.0}}}, "ground_state": {"method": "r²SCAN", "program": "dft", "energy_above_hull_meV_per_atom": 0, "magnetic_order": "none"}, "run_times": {"this_property": ["The learned potential PET-OMat, first guess at the structure, which DFT may not use (16 atoms): 11 s on 4 vCPUs (AMD EPYC).", "The learned potential PET-OMat, screening and relaxations of candidate slabs, 4 runs: from 77 s (at most 128 atoms, 1 face) to 7.3 min (at most 128 atoms, 14 faces) on 16 vCPUs (AMD EPYC), summing to 14 min.", "r²SCAN relaxation in a fixed cell, 6 runs (cell with vacuum): from 21 s (48 atoms, 6 k-points, 5 steps) to 88 s (144 atoms, 4 k-points, 6 steps) on 16 vCPUs (AMD EPYC), summing to 4.6 min.", "r²SCAN single point, 6 runs (cell with vacuum): from 17 s (48 atoms, 8 k-points) to 65 s (144 atoms, 4 k-points) on 16 vCPUs (AMD EPYC), summing to 3.6 min.", "r²SCAN single point, 6 runs: from 36 s (16 atoms, 52 k-points) to 3.0 min (48 atoms, 12 k-points, cell with vacuum) on 4 vCPUs, summing to 6.3 min.", "r²SCAN single point with band energies, 3 runs (cell with vacuum): from 67 s (64 atoms, 12 k-points, bands at 21 k-points) to 2.6 min (144 atoms, 4 k-points, bands at 12 k-points) on 16 vCPUs (AMD EPYC), summing to 5.1 min.", "r²SCAN single point with band energies, 2 runs (16 atoms, bands at 1 k-point): 9 s (24 k-points) and 9 s (48 k-points) on 4 vCPUs (AMD EPYC).", "HSE06 single point with band energies (16 atoms, 24 k-points, bands at 3 k-points): 18 s on 16 vCPUs (AMD EPYC).", "HSE06 single point, 2 runs (48 atoms, cell with vacuum): 12 min (8 k-points) and 18 min (6 k-points) on 16 vCPUs (AMD EPYC).", "HSE06 single point (96 atoms, 4 k-points, cell with vacuum): 27 min on 32 vCPUs (AMD EPYC).", "Together these used 31 vCPU-hours.", "These runs were for 3 cuts of its faces together."]}}